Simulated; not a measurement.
{"formula": "RbCdGeAs2", "space_group": "P-1", "property": "relaxed structure and formation energy", "method": {"name": "r²SCAN+rVV10", "program": "dft", "known_error": "On compounds with a large volume per atom in our tests, it missed measured formation enthalpies by 0.06 eV per atom and volumes by 1.7% on average. Its competing phases and elements may have used any of our builds. Put on one zero, their energies agreed within 0.13 meV per atom in nine of ten, but about one magnetic run in fifty ended in another state."}, "notes": ["A learned potential took the relaxation's first steps, and DFT finished it. No distortion of lower symmetry was looked for, except any that an order of spins or orbitals brings, so the crystal may be unstable against one.", "The hull is built from a list of measured and predicted phases of these elements, in the same method. Most of those were relaxed by a learned potential and then loosely by DFT, which in a few left the potential's cell as it was.", "A label such as Rb1 counts that element's sites, in the structure's order.", "Our list of phases has no other structure of this formula, so none was compared."], "caution": "Some of these results are doubtful; see the notes after them.", "structure": {"cell": {"a": 8.245, "b": 8.446, "c": 8.75, "alpha": 71.27, "beta": 75.53, "gamma": 73.67}, "sites": [["Rb", "2i", 0.0472, 0.2281, 0.1783], ["Rb", "2i", 0.0604, 0.1947, 0.6876], ["Cd", "2i", 0.4726, 0.8259, 0.6686], ["Cd", "2i", 0.4947, 0.8984, 0.1863], ["Ge", "2i", 0.3455, 0.5513, 0.5254], ["Ge", "2i", 0.4562, 0.5858, 0.0989], ["As", "2i", 0.2608, 0.445, 0.3308], ["As", "2i", 0.2677, 0.8674, 0.4637], ["As", "2i", 0.2795, 0.4088, 0.8172], ["As", "2i", 0.3008, 0.8715, 0.966]], "relaxed_in": "r²SCAN+rVV10", "before_relaxation": {"source": "a measured one from the Crystallography Open Database", "space_group": "P-1", "cell": {"a": 8.269, "b": 8.452, "c": 8.735, "alpha": 71.16, "beta": 75.6, "gamma": 73.67}, "sites": [["Rb", "2i", 0.0463, 0.2299, 0.178], ["Rb", "2i", 0.0589, 0.1957, 0.6886], ["Cd", "2i", 0.4723, 0.8249, 0.6681], ["Cd", "2i", 0.4952, 0.8972, 0.1856], ["Ge", "2i", 0.3463, 0.552, 0.5248], ["Ge", "2i", 0.4564, 0.5856, 0.0988], ["As", "2i", 0.262, 0.4447, 0.3311], ["As", "2i", 0.2688, 0.868, 0.4623], ["As", "2i", 0.2806, 0.4089, 0.8171], ["As", "2i", 0.3022, 0.8715, 0.9646]]}}, "values": {"formation_energy_eV_per_atom": -0.402, "energy_above_hull_meV_per_atom": 0, "cohesive_energy_eV_per_atom": 2.87, "band_gap_eV": 1.04, "gap_is_direct": false, "least_direct_gap_eV": 1.12, "density_g_per_cm3": 5.12, "volume_Å3_per_atom": 27.26, "magnetic_order": "none", "dimensions_of_bonding": 3, "is_polar": false, "nearest_neighbours_Å": {"Ge–Ge": 2.42, "Ge–As": 2.44, "Cd–As": 2.64, "Rb–As": 3.39}, "neighbours": {"Rb1": "7 As at 3.39 to 3.87 Å and 1 Rb at 3.67 Å", "Rb2": "7 As at 3.42 to 3.70 Å and 1 Rb at 3.67 Å", "Cd1": "3 As (1 at 2.64, 1 at 2.69 and 1 at 2.72 Å) and 1 Cd at 3.09 Å [CdAs₃, with angles of 113, 114 and 117°]", "Cd2": "4 As at 2.66 to 2.89 Å, 2 Cd at 3.09 and 3.15 Å and 1 Ge at 3.09 Å [CdAs₄, with angles of 94 to 131°]", "Ge1": "1 Ge at 2.42 Å and 3 As (1 at 2.44 and 2 at 2.47 Å) [GeAs₃, with angles of 112, 113 and 118°]", "Ge2": "1 Ge at 2.45 Å, 3 As (2 at 2.45 and 1 at 2.48 Å) and 1 Cd at 3.09 Å [GeAs₃, with angles of 109, 112 and 113°]", "As1 and As3": "2 Ge at 2.44 to 2.48 Å, 1 Cd at 2.69 to 2.74 Å and 3 Rb at 3.39 to 3.58 Å", "As2": "1 Ge at 2.47 Å, 2 Cd at 2.64 and 2.66 Å and 4 Rb at 3.52 to 3.68 Å", "As4": "1 Ge at 2.45 Å, 3 Cd (1 at 2.72, 1 at 2.73 and 1 at 2.89 Å) and 4 Rb at 3.52 to 3.87 Å"}, "shortest_distances_of_other_pairs_Å": {"Rb–Cd": 3.89, "Rb–Ge": 3.97}, "lowest_mixture_of_other_formulas": [{"formula": "Rb2Ge3As3", "space_group": "Pnnm", "share_of_atoms": 0.463, "formation_energy_eV_per_atom": -0.391, "structure_is_by_analogy": true}, {"formula": "Rb2Cd5As4", "space_group": "Cmcm", "share_of_atoms": 0.382, "formation_energy_eV_per_atom": -0.402, "structure_is_from": "the Materials Project"}, {"formula": "CdGeAs2", "space_group": "I-42d", "share_of_atoms": 0.106, "formation_energy_eV_per_atom": -0.132, "structure_is_from": "the Materials Project"}, {"formula": "Rb3As7", "space_group": "P2_1/c", "share_of_atoms": 0.05, "formation_energy_eV_per_atom": -0.455, "structure_is_from": "the Materials Project"}], "energy_above_that_mixture_meV_per_atom": -31}, "measured": ["Measured at 173 K: a = 8.269 Å, b = 8.452 Å, c = 8.735 Å, α = 71.16°, β = 75.60° and γ = 73.67° (Khatun et al., Inorganic Chemistry, 2014; COD 4340339). The relaxed volume is 0.2% smaller. In the measured cell, the relaxed fractional coordinates put every atom within 0.02 Å of its measured place.", "Measured: volume 27.30 Å³/atom (173 K, diffraction)."], "notes_on_the_results": {"notes": ["Through its 3 As, Cd1 shares corners with 3 Cd (Cd–As–Cd 69 to 118°) and 4 Ge. Through its 4 As, Cd2 shares edges with 1 Cd and 1 Ge, and corners with 3 Cd (Cd–As–Cd 69 to 118°) and 3 Ge. Through its 3 As, Ge1 shares corners with 4 Cd and 2 Ge (Ge–As–Ge 92 to 99°). Through its 3 As, Ge2 shares an edge with 1 Cd, and corners with 3 Cd and 2 Ge (Ge–As–Ge 92 to 99°). That count leaves out Rb.", "The formation energy is relative to bcc Rb, hcp Cd, diamond Ge and grey As.", "The relaxed crystal is itself among the listed phases, one from the Materials Project, and the Materials Project or the COD lists a sample in its space group.", "No moments survive from a start with parallel spins.", "The band gap is indirect, from the zone-boundary point k = (0, 0.5, 0) to Γ. The least direct gap lies at Γ. Here k is in the reciprocal axes of the conventional cell.", "At its size, the gap in r²SCAN+rVV10 is typically 20 to 40% too narrow, by our tests, and can be under half the real one."]}, "run_times": {"relaxation_and_ground_state": ["r²SCAN+rVV10 single point (20 atoms, 3×3×3 k-mesh, spin-polarised): 19 s on 16 vCPUs (Intel Xeon).", "r²SCAN+rVV10 single point (20 atoms, 80 k-points): 40 s on 4 vCPUs (AMD EPYC 9R45).", "r²SCAN+rVV10 relaxation (20 atoms, 3×3×3 k-mesh, 7 steps): 18 s on 16 vCPUs (AMD EPYC).", "r²SCAN+rVV10 single point with band energies (20 atoms, 3×3×3 k-mesh, bands at 52 k-points): 4 s on one H100 GPU.", "r²SCAN+rVV10 single point with band energies (20 atoms, 3×3×3 k-mesh, bands at 22 k-points): 40 s on 4 vCPUs (Intel Xeon 6975P-C).", "Together these used 15 vCPU-minutes and 4 s of an H100."]}}